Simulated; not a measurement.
{"formula": "ZnB12O14(OH)10", "space_group": "P2_1/c", "property": "relaxed structure and ground state", "method": {"name": "AM05", "program": "VASP 6.6.1", "in_general": "The crystal is relaxed with density functional theory in VASP, a plane-wave PAW code, using AM05, a GGA functional, with spin. DFT starts from a learned potential's guess (PET-MAD or PET-OMat) where that lies near the starting structure, and from the starting structure too where the guess goes far. A few collinear magnetic orders are tried wherever a moment survives, and the relaxation keeps the starting symmetry unless such an order lowers it. All this is at 0 K, for perfectly ordered crystals, without zero-point energy, spin–orbit coupling, a Hubbard U or long-range dispersion forces. VASP gives the energies, forces and stresses, and our own optimiser moves the atoms and the cell, with the stress corrected for the finite cutoff."}, "values": {"volume_Å3_per_atom": 9.06, "density_g_per_cm3": 2.3, "band_gap_eV": 5.93, "least_direct_gap_eV": 5.93, "magnetic_order": "none"}, "structure": {"cell": {"a": 11.576, "b": 8.633, "c": 8.706, "beta": 101.67}, "sites": [["Zn", "2a", 0, 0, 0], ["H", "4e", 0.1863, 0.1159, 0.3493], ["H", "4e", 0.2131, 0.6367, 0.5035], ["H", "4e", 0.2478, 0.5946, 0.0536], ["H", "4e", 0.326, 0.2228, 0.6991], ["H", "4e", 0.4109, 0.0933, 0.9246], ["B", "4e", 0.0251, 0.2522, 0.7565], ["B", "4e", 0.0839, 0.5134, 0.205], ["B", "4e", 0.1482, 0.2039, 0.5583], ["B", "4e", 0.2807, 0.0441, 0.1354], ["B", "4e", 0.3371, 0.6044, 0.8846], ["B", "4e", 0.4668, 0.5989, 0.704], ["O", "4e", 0.0128, 0.0839, 0.7731], ["O", "4e", 0.0544, 0.2103, 0.1051], ["O", "4e", 0.0779, 0.6696, 0.2181], ["O", "4e", 0.1322, 0.1998, 0.3843], ["O", "4e", 0.1596, 0.4531, 0.1177], ["O", "4e", 0.1872, 0.5312, 0.5232], ["O", "4e", 0.2669, 0.2172, 0.1163], ["O", "4e", 0.2708, 0.0101, 0.2984], ["O", "4e", 0.3074, 0.6615, 0.0175], ["O", "4e", 0.3959, 0.0023, 0.1069], ["O", "4e", 0.4247, 0.1391, 0.8248], ["O", "4e", 0.4356, 0.8403, 0.3365]], "relaxed_in": "AM05", "starting_structure": "a measured one from the Crystallography Open Database", "before_relaxation": {"space_group": "P2_1/c", "cell": {"a": 11.562, "b": 8.581, "c": 8.677, "beta": 102.61}, "sites": [["Zn", "2a", 0, 0, 0], ["H", "4e", 0.1726, 0.133, 0.361], ["H", "4e", 0.201, 0.619, 0.493], ["H", "4e", 0.2822, 0.594, 0.0649], ["H", "4e", 0.3103, 0.233, 0.683], ["H", "4e", 0.4172, 0.1012, 0.911], ["B", "4e", 0.0218, 0.2497, 0.7535], ["B", "4e", 0.0848, 0.5156, 0.2047], ["B", "4e", 0.147, 0.2046, 0.5599], ["B", "4e", 0.2821, 0.0395, 0.1416], ["B", "4e", 0.3512, 0.5973, 0.8976], ["B", "4e", 0.4724, 0.596, 0.7087], ["O", "4e", 0.0118, 0.0806, 0.7706], ["O", "4e", 0.0515, 0.2113, 0.1034], ["O", "4e", 0.0814, 0.6727, 0.2213], ["O", "4e", 0.1302, 0.2005, 0.3848], ["O", "4e", 0.1601, 0.4531, 0.1195], ["O", "4e", 0.1858, 0.5353, 0.5293], ["O", "4e", 0.2643, 0.2136, 0.1195], ["O", "4e", 0.2756, 0.0048, 0.3054], ["O", "4e", 0.3314, 0.6498, 0.037], ["O", "4e", 0.3965, 0.0004, 0.111], ["O", "4e", 0.4225, 0.1394, 0.8262], ["O", "4e", 0.4498, 0.8497, 0.3487]]}}, "measured": ["The calculation began from the structure of COD 1562654 (Yang et al., Journal of Solid State Chemistry, 2013, doi:10.1016/j.jssc.2013.02.017)."], "notes_on_the_results": {"notes": ["Relaxed ZnB₁₂O₁₄(OH)₁₀: space group P2_1/c, 94 atoms in the primitive cell, 9.06 Å³ per atom, 2.30 g/cm³", "Neighbours: Zn has 6 O (2 at 2.07, 2 at 2.14 and 2 at 2.15 Å) [ZnO₆ octahedron, angles 82 to 98°]. H1 has 1 O at 1.04 Å, and faces 1 O at 1.47 Å (O–H···O 174°). H2 has 1 O at 0.98 Å, and faces 1 O at 2.05 Å (O–H···O 163°). H3 and H5 have 1 O at 1.00 Å, and face 1 O at 1.75 to 1.81 Å (O–H···O 171 to 176°). H4 has 1 O at 1.03 Å, and faces 1 O at 1.59 Å (O–H···O 176°). B1, B3 and B4 have 4 O at 1.43 to 1.55 Å. B2, B5 and B6 have 3 O at 1.36 to 1.39 Å. O1 and O2 have 2 B at 1.39 to 1.47 Å (118 to 119° apart) and 1 Zn at 2.07 to 2.14 Å. O3, O5, O8, O10 and O12 have 2 B at 1.36 to 1.48 Å (120 to 123° apart). O4 and O7 have 1 H at 1.03 to 1.04 Å and 2 B at 1.49 to 1.55 Å (B–O–B 123 to 130°). O6 has 1 H at 0.98 Å, 1 B at 1.46 Å and 1 Zn at 2.15 Å (B–O–Zn 127°). O9 and O11 have 1 H at 1.00 Å and 1 B at 1.36 to 1.37 Å.", "The strongest bonds, judged by their lengths, form layers, and the shortest contact between those is H–O at 1.59 Å. Between atoms other than H it is O–O at 2.61 Å.", "DFT ends in this structure both from the starting structure and from a learned potential's guess.", "Elemental O couldn't be calculated in AM05, so there is no formation energy.", "Magnetism: no moments survive from a start with parallel spins.", "Band gap (AM05): 5.93 eV, direct, at Γ. The valence bands are as high at the zone-boundary point k = (0.5, 0, 0), to within 0.01 eV. Here k is in the reciprocal axes of the conventional cell."]}, "run_times": {"this_calculation": ["The learned potential PET-MAD, first guess at the structure, which DFT may not use (94 atoms): 59 s on 4 vCPUs (AMD EPYC).", "VASP, AM05 single point, 2 runs (94 atoms, 8 k-points, spin-polarised, light settings): 2.1 to 3.2 h each on 32 vCPUs (AMD EPYC).", "The learned potential PET-OMat, finite-difference Hessian to precondition DFT's relaxation, 3 runs (94 atoms): 37 to 46 s each on 4 vCPUs, summing to 2.1 min.", "VASP, AM05 relaxation, 3 runs (94 atoms): from 55 min (24 k-points, 3 steps) to 3.7 h (4 k-points, 18 steps) on 32 vCPUs (AMD EPYC), summing to 6.0 h.", "VASP, AM05 single point with band energies (94 atoms, 12 k-points, bands at 59 k-points): 42 min on 32 vCPUs (AMD EPYC).", "Together these used 383 vCPU-hours."]}}